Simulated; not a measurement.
{"formula": "Ca3Cu4Sn4", "space_group": "Immm", "property": "electric field gradients and quadrupole couplings", "method": {"name": "r²SCAN", "program": "dft", "known_error": "In our tests on 74 crystals, 83 quadrupole couplings of various elements lay typically 10% from the measured ones, and within 25% four times in five, though small ones can be far off."}, "notes": ["The gradients are for atoms at rest. Vzz is the tensor's principal value of largest size. A coupling is the size of eQVzz/h, for the isotope's tabulated quadrupole moment Q (Stone, IAEA, INDC(NDS)-0833, 2021). A site's number counts its element's sites in the structure's order.", "Spin–orbit coupling is left out, which can move the gradients at and beside Sn. In our tests it moved some heavy elements' by next to nothing, and Bi's in Bi₂Se₃ by over half."], "caution": "Some of these results are doubtful; see the notes after them.", "values": {"sites": {"Ca1": {"Vzz_1e21_V_per_m2": -1.47, "asymmetry": 0.35, "isotope": "43Ca", "quadrupole_coupling_size_MHz": 1.45, "highest_NQR_line_MHz": 0.306}, "Ca2": {"Vzz_1e21_V_per_m2": 1.19, "asymmetry": 0.01, "isotope": "43Ca", "quadrupole_coupling_size_MHz": 1.17, "highest_NQR_line_MHz": 0.252}, "Cu": {"Vzz_1e21_V_per_m2": -2.06, "asymmetry": 0.34, "Vzz_axis": "at 26° to its shortest bond (to Cu)", "isotope": "63Cu", "quadrupole_coupling_size_MHz": 11.0, "highest_NQR_line_MHz": 5.58}, "Sn1": {"Vzz_1e21_V_per_m2": -6.11, "asymmetry": 0.48}, "Sn2": {"Vzz_1e21_V_per_m2": -6.89, "asymmetry": 0.52}}}, "structure": {"cell": {"a": 4.543, "b": 7.078, "c": 14.647}, "sites": [["Ca", "2a", 0, 0, 0], ["Ca", "4j", 0.5, 0, 0.3714], ["Cu", "8l", 0, 0.3204, 0.3289], ["Sn", "4h", 0, 0.1988, 0.5], ["Sn", "4i", 0, 0, 0.2221]], "relaxed_in": "r²SCAN", "starting_structure": "a calculated one from the Alexandria database"}, "ground_state": {"method": "r²SCAN", "program": "dft", "energy_above_hull_meV_per_atom": 39, "magnetic_order": "none"}, "notes_on_the_results": {"notes": ["By Löwdin's projections, Cu's d orbitals hold 9.75 electrons, and dxy + dx²−y² − (dxz + dyz)/2 − dz² is +0.02, with z along the axis of Vzz. These counts move charge from anions to cations, so they compare only between sites with like neighbours, and to about 0.03 electron. A positive imbalance makes Vzz more positive, but uneven p orbitals, which aren't counted, often outweigh it.", "At Ca1, Ca2, Sn1 and Sn2, a coarser mesh of k-points may change the gradient by up to a quarter, or by 0.04 × 10²¹ V/m² where it is small."]}, "run_times": {"this_property": ["r²SCAN single point with electric field gradients, 2 runs (11 atoms): 10 s (432 k-points) and 19 s (960 k-points) on 16 vCPUs (AMD EPYC).", "r²SCAN single point (11 atoms, 432 k-points): 14 s on 16 vCPUs (AMD EPYC).", "Together these used 11 vCPU-minutes."]}}